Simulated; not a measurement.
{"formula": "Ba4Cu", "space_group": "Cmce", "property": "Bader charges", "method": {"name": "r²SCAN+rVV10, with Bader's analysis of the density", "program": "our DFT code", "known_error": "In our tests on over 100 crystals, our DFT code's and VASP's mean charges of an element differed by 0.01 e in the median, and by about 0.3 e at most, in perchlorates, where our DFT code's match a calculation with all the electrons."}, "notes": ["Sites are numbered by element in the order of the structure's list, and are given only where an element's atoms differ by 0.05 e or more.", "A Bader charge is not an oxidation state: in a salt it's usually smaller, and in an alloy it also counts how the atoms share the space.", "Our own script averages the atoms' charges, and gives any maximum of the density on a bond between two like atoms of a non-metal or metalloid to those atoms.", "Electrons between the atoms, as in an electride, count as an atom's unless the density has a maximum there.", "The remaining notes are on the crystal's structure and ground state.", "r²SCAN+rVV10 can give a metal moments that are too large, or that the real one lacks, and can choose the wrong order."], "structure": {"cell": {"a": 9.191, "b": 15.889, "c": 7.351}, "sites": [["Ba", "8e", 0.25, 0.0843, 0.25], ["Ba", "8f", 0, 0.1647, 0.7441], ["Cu", "4a", 0, 0, 0]], "relaxed_in": "r²SCAN+rVV10", "starting_structure": "a calculated one from the Alexandria database"}, "values": {"mean_charges_e": {"Ba": 0.4, "Cu": -1.6}, "charges_of_unlike_sites_e": {"Ba1": 0.61, "Ba2": 0.19}, "mean_basin_volumes_Å3": {"Ba": 55.7, "Cu": 45.6}}, "ground_state": {"method": "r²SCAN+rVV10", "program": "our DFT code", "energy_above_hull_meV_per_atom": 35, "magnetic_order": "ferromagnetic"}, "run_times": {"this_property": ["Our DFT code, r²SCAN+rVV10 single point with Bader charges (10 atoms, 160 k-points, spin-polarised): 8.9 min on 16 vCPUs (AMD EPYC)."]}}